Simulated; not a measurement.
{"formula": "Li3AuS2", "space_group": "Ibam", "property": "elastic stiffness", "method": {"name": "r²SCAN, from the stresses under strains of about 1% with the atoms relaxed, at 0 K", "program": "dft", "known_error": "In our tests of r²SCAN on semiconductors and insulators without moments, the bulk modulus was typically 6% from the measured one (167 crystals), and the shear modulus 4%, mostly too high (57)."}, "notes": ["The constants are the independent ones, in Voigt's notation, with x along a and y in the plane of a and b.", "The first three moduli are a polycrystal's, as Hill's means of Reuss's and Voigt's bounds, and they give the sound speeds and the Debye temperature. The hydrostatic bulk modulus is a single crystal's, in the limit of zero pressure. The minimum conductivity is Cahill's estimate of what vibrations alone would carry in the same solid fully disordered, at high temperature, and isn't the crystal's.", "An elastically stable crystal can still have unstable vibrations.", "The values leave out spin–orbit coupling.", "The remaining notes are on the crystal's structure and ground state.", "The gap in r²SCAN is typically 20 to 30% too narrow, by our tests.", "With spin–orbit coupling a gap in r²SCAN is usually too narrow, so it needn't be nearer the real one than the gap without."], "caution": "The crystal's structure or ground state is in some doubt; see the notes after the results.", "values": {"bulk_modulus_GPa": 42.1, "shear_modulus_GPa": 21.9, "young_modulus_GPa": 56.1, "poisson_ratio": 0.28, "elastically_stable": true, "elastic_constants_GPa": {"C11": 65.1, "C12": 36.3, "C13": 25.2, "C22": 64.3, "C23": 27.0, "C33": 72.4, "C44": 19.7, "C55": 19.9, "C66": 38.1}, "density_g_per_cm3": 4.56, "hydrostatic_bulk_modulus_GPa": 42.1, "bulk_modulus_bounds_GPa": [42.1, 42.1], "shear_modulus_bounds_GPa": [20.8, 23.1], "universal_anisotropy_index": 0.55, "bulk_over_shear_modulus": 1.92, "young_moduli_along_x_y_z_GPa": [43.0, 41.4, 58.8], "linear_compressibilities_along_x_y_z_per_TPa": [7.93, 7.63, 8.21], "longitudinal_sound_speed_km_per_s": 3.95, "transverse_sound_speed_km_per_s": 2.19, "mean_sound_speed_km_per_s": 2.44, "debye_temperature_K": 282, "minimum_lattice_thermal_conductivity_W_per_m_K": 0.7}, "structure": {"cell": {"a": 5.786, "b": 11.268, "c": 6.295}, "sites": [["Li", "4a", 0, 0, 0.25], ["Li", "8g", 0, 0.2723, 0.25], ["Au", "4d", 0.5, 0, 0], ["S", "8j", 0.2069, 0.1411, 0]], "relaxed_in": "r²SCAN", "starting_structure": "a measured one from the Crystallography Open Database"}, "ground_state": {"method": "r²SCAN", "program": "dft", "energy_above_hull_meV_per_atom": 0, "magnetic_order": "none"}, "notes_on_the_results": {"notes": ["The remaining notes are on the crystal's structure and ground state.", "Learned potentials relaxed some other structures of this formula and put them higher, and DFT didn't calculate them, so one may still be lower."]}, "run_times": {"this_property": ["r²SCAN relaxation in a fixed cell for the elastic constants, 7 runs (12 atoms, 96 k-points): from 6 s (1 step) to 11 s (4 steps) on 16 vCPUs (AMD EPYC), summing to 65 s."]}}